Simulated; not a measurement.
{"formula": "Zr2Co3Sn", "space_group": "P6_3/mmc", "property": "Bader charges", "method": {"name": "r²SCAN, with Bader's analysis of the density", "program": "our DFT code", "known_error": "In our tests on over 100 crystals, our DFT code's and VASP's mean charges of an element differed by 0.01 e in the median, and by about 0.3 e at most, in perchlorates, where our DFT code's match a calculation with all the electrons."}, "notes": ["A Bader charge is not an oxidation state: in a salt it's usually smaller, and in an alloy it also counts how the atoms share the space.", "Our own script averages the atoms' charges, and gives any maximum of the density on a bond between two like atoms of a non-metal or metalloid to those atoms.", "Electrons between the atoms, as in an electride, count as an atom's unless the density has a maximum there.", "The values leave out spin–orbit coupling.", "The remaining notes are on the crystal's structure and ground state.", "r²SCAN puts the magnetic metals Cr, Fe and Co too low in energy beside many of their compounds, so one that has been made can seem unstable, most of all where that element is among its competing phases.", "r²SCAN can give a metal moments that are too large, or that the real one lacks, and can choose the wrong order."], "structure": {"cell": {"a": 5.191, "c": 8.258}, "sites": [["Zr", "4f", "1/3", "2/3", 0.0678], ["Co", "6h", 0.8169, 0.6338, 0.25], ["Sn", "2a", 0, 0, 0]], "relaxed_in": "r²SCAN", "starting_structure": "a guess, made by putting other elements into a known structure and scaling its cell"}, "values": {"mean_charges_e": {"Zr": 1.36, "Co": -0.66, "Sn": -0.74}, "mean_basin_volumes_Å3": {"Zr": 14.9, "Co": 15.2, "Sn": 21.0}}, "ground_state": {"method": "r²SCAN", "program": "our DFT code", "energy_above_hull_meV_per_atom": 117, "magnetic_order": "antiferromagnetic"}, "run_times": {"this_property": ["Our DFT code, r²SCAN single point with Bader charges (12 atoms, 600 k-points, spin-polarised): 49 s on 16 vCPUs (AMD EPYC)."]}}